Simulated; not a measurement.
{"formula": "Nb12WAl3", "space_group": "Pmmm", "property": "Bader charges", "method": {"name": "r²SCAN, with Bader's analysis of the density", "program": "our DFT code", "known_error": "In our tests on over 100 crystals, our DFT code's and VASP's mean charges of an element differed by 0.01 e in the median, and by about 0.3 e at most, in perchlorates, where our DFT code's match a calculation with all the electrons."}, "notes": ["Sites are numbered by element in the order of the structure's list, and are given only where an element's atoms differ by 0.05 e or more.", "A Bader charge is not an oxidation state: in a salt it's usually smaller, and in an alloy it also counts how the atoms share the space.", "Our own script averages the atoms' charges, and gives any maximum of the density on a bond between two like atoms of a non-metal or metalloid to those atoms.", "Electrons between the atoms, as in an electride, count as an atom's unless the density has a maximum there.", "The values leave out spin–orbit coupling."], "structure": {"cell": {"a": 5.182, "b": 5.228, "c": 10.324}, "sites": [["Nb", "2i", 0.2547, 0, 0], ["Nb", "2j", 0.2575, 0, 0.5], ["Nb", "2r", 0, 0.5, 0.123], ["Nb", "2r", 0, 0.5, 0.3745], ["Nb", "4v", 0.5, 0.2547, 0.2492], ["W", "1f", 0.5, 0.5, 0], ["Al", "1h", 0.5, 0.5, 0.5], ["Al", "2q", 0, 0, 0.251]], "relaxed_in": "r²SCAN", "starting_structure": "a calculated one from the Alexandria database"}, "values": {"mean_charges_e": {"Nb": 0.18, "W": -1.26, "Al": -0.31}, "charges_of_unlike_sites_e": {"Nb1": 0.26, "Nb2": 0.08, "Nb3": 0.29, "Nb4": 0.05, "Nb5": 0.2, "Al1": -0.21, "Al2": -0.35}, "mean_basin_volumes_Å3": {"Nb": 17.5, "W": 21.9, "Al": 15.9}}, "ground_state": {"method": "r²SCAN", "program": "our DFT code", "energy_above_hull_meV_per_atom": 12, "magnetic_order": "none"}, "run_times": {"this_property": ["Our DFT code, r²SCAN single point with Bader charges (16 atoms, 320 k-points): 31 s on 16 vCPUs (AMD EPYC)."]}}